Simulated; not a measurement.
{"material": "amorphous In₇₀Si₂₁Zn₉ oxide", "nominal_atomic_percent": {"In": 27.34, "O": 60.94, "Si": 8.2, "Zn": 3.52}, "how_its_cells_were_made": "The learned potential PET-MAD-S 1.6 cooled 6 melts of about 102 atoms (starting temperature 3000 to 3900 K) at 67 to 85 K/ps, with its pressure corrected to DFT's, to 45% of their starting temperature, and then to 300 K in a few ps. VASP, in r²SCAN+rVV10 without spin, then relaxed each glass's atoms and volume at 0 K. Springs kept the hot anions from pairing. So fast a quench leaves more disorder than a real glass has, and the composition may really crystallise or unmix.", "cell": "Number 4 of 6. One cell's values scatter about the glass's.", "atoms_in_the_cell": {"In": 28, "O": 63, "Si": 9, "Zn": 3}, "structure": {"method": "A learned potential's quench, last relaxed in r²SCAN+rVV10 by our DFT code.", "cubic_cell_side_angstrom": 10.984, "positions_angstrom": {"In": [[4.6, 7.71, 8.93], [5.53, 9.76, 0.9], [6.37, 6.72, 4.12], [3.99, 1.32, 6.1], [8.67, 3.16, 8.42], [0.83, 3.06, 7.25], [1.95, 2.99, 1.04], [3.3, 5.72, 6.47], [2.01, 9.07, 6.88], [0.7, 7.52, 4.3], [4.09, 3.5, 8.86], [5.97, 0.81, 3.59], [7.73, 3.92, 2.39], [5.9, 0.48, 8.93], [6.41, 5.15, 10.45], [4.4, 3.97, 2.78], [8.05, 8.49, 9.19], [8.92, 1.46, 4.97], [2.81, 7.55, 0.84], [6.11, 3.79, 5.83], [6.41, 9.79, 6.17], [10.01, 0.03, 7.91], [8.47, 9.29, 3.03], [9.27, 8.07, 5.92], [0.07, 8.63, 10.49], [10.24, 1.55, 2.0], [10.78, 6.17, 8.02], [9.39, 4.57, 5.22]], "O": [[7.68, 6.87, 10.81], [3.5, 7.66, 7.21], [2.22, 7.78, 2.82], [7.36, 8.42, 4.94], [7.66, 7.35, 2.47], [4.03, 2.44, 1.39], [7.06, 4.63, 8.32], [1.85, 9.52, 4.87], [1.47, 9.39, 0.76], [2.24, 3.44, 3.13], [2.3, 1.94, 8.42], [7.13, 0.53, 5.31], [6.11, 4.84, 1.56], [5.41, 0.67, 10.94], [5.09, 2.56, 4.42], [4.56, 5.47, 4.19], [5.76, 9.59, 8.13], [10.41, 2.0, 8.45], [2.21, 2.15, 5.61], [4.57, 8.27, 10.92], [0.38, 7.73, 6.62], [9.66, 8.18, 1.12], [9.95, 7.73, 9.07], [0.71, 1.39, 3.57], [8.57, 3.91, 10.47], [6.48, 2.14, 1.92], [3.38, 5.8, 1.99], [10.19, 9.0, 4.24], [8.08, 3.03, 6.24], [10.88, 5.28, 10.11], [6.6, 7.22, 8.48], [1.72, 5.04, 7.77], [7.36, 4.83, 4.27], [4.66, 10.65, 4.91], [10.09, 4.38, 7.32], [4.21, 3.95, 6.8], [4.57, 7.85, 3.59], [2.36, 6.32, 4.74], [3.31, 10.73, 7.5], [7.35, 9.93, 10.59], [9.27, 5.45, 1.39], [0.32, 3.59, 5.12], [8.51, 9.54, 7.32], [9.19, 2.95, 3.42], [2.91, 0.01, 10.18], [6.03, 5.97, 6.27], [4.58, 5.62, 9.43], [5.69, 3.09, 10.33], [10.83, 3.38, 0.98], [5.23, 1.91, 7.69], [9.26, 0.2, 3.27], [8.75, 1.13, 0.68], [3.56, 10.44, 1.8], [9.77, 10.32, 9.93], [2.67, 3.86, 10.37], [1.04, 10.32, 8.43], [10.48, 0.61, 6.0], [1.3, 1.0, 1.0], [9.94, 6.41, 4.58], [7.93, 1.04, 9.11], [6.56, 10.09, 2.58], [1.85, 7.34, 10.01], [8.57, 6.42, 7.01]], "Si": [[9.94, 4.49, 0.15], [8.48, 0.19, 10.45], [5.44, 2.14, 0.64], [7.08, 6.04, 7.49], [8.57, 6.97, 1.18], [3.43, 6.63, 3.46], [2.33, 10.76, 0.74], [2.34, 0.35, 8.68], [1.38, 2.67, 4.3]], "Zn": [[0.28, 10.66, 4.47], [1.93, 5.45, 9.77], [3.45, 9.54, 3.71]]}}, "density": {"method": "The volume that VASP's r²SCAN+rVV10 gave after the learned potential's quench.", "known_error": "It was 4% from the measured density (root mean square) in 45 oxide glasses and dense films.", "g_per_cm3": 5.85}, "thermal_conductivity": {"method": "Calculated by the harmonic theory of Allen and Feldman, in r²SCAN+rVV10 without spin, by our plane-wave PAW DFT code. That relaxed the cell's atoms again at its volume, to 0.003 eV/Å, and found its force constants by perturbation theory, at 500 eV and Γ. They were interpolated to 4×4×4 wavevectors, with the long-ranged forces of the Born charges. A mode's diffusivity sums its couplings to the others by the heat flux, and we gave that sum's delta function a Gaussian's standard deviation of 1 meV, which is four spacings of the lower half of the modes. The modes have Bose–Einstein statistics, and the structure is frozen at every temperature. Anharmonicity, the long free paths of sound waves, any electrons' heat and a film's interfaces are left out.", "known_error": "It usually reads low, and it failed its check on films. For about 55 bulk oxide glasses at room temperature, it gave a median 0.8 of the measured value, and 0.65 to 1.1 for eight in ten. About a quarter of those were measured as diffusivities, which we multiplied by our own heat capacities. For 19 oxide and nitride films the median was 0.8 too, but that range was 0.5 to 1.6, and it predicted the changes between one laboratory's films no better than assuming none. In–Zn and In–Ga–Zn oxides read 0.45 to 0.75, and no oxide of Hf or Zr could be checked. Other temperatures are nearly unchecked, and the cold values can be much lower still, as Si₃N₄'s was at 100 K.", "at_300_k_w_per_m_k": 0.7, "along_x_y_and_z_at_300_k_w_per_m_k": [0.75, 0.703, 0.646], "by_temperature_w_per_m_k": {"100 K": 0.42, "150 K": 0.537, "200 K": 0.613, "250 K": 0.664, "300 K": 0.7, "400 K": 0.744, "500 K": 0.769, "600 K": 0.784}}, "dielectric_response": {"method": "Perturbation theory in r²SCAN+rVV10 by our DFT code, on a shifted 2×2×2 mesh, with the ions' part from the harmonic modes at Γ. One soft mode can dominate that part in a cell.", "known_error": "These weren't themselves checked against measurements. In 356 oxide cells both constants were a median 2% above those of a method in VASP, whose static constant erred by about 25% against measured oxides. That one was 1.6 to 1.8 times too high for five of nine films with much La or Zr, and only 0.4 to 0.6 of the four highest measured constants, those of Nb₂O₅, SrTa₂O₆, LaLuO₃ and a bismuth borate.", "electronic_dielectric_constant": 3.87, "static_dielectric_constant": 14.2, "mean_born_charges_e": {"In": 3.26, "O": -2.01, "Si": 3.24, "Zn": 2.15}}, "run_times": ["r²SCAN+rVV10 relaxation, perturbation theory with a field and Allen–Feldman sums in our DFT code (103 atoms): 614 s on 16 vCPUs (AMD EPYC)."]}